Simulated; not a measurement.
{"formula": "CaIr4In2Sn4", "space_group": "I-42m", "property": "optical response and colour of a metal", "method": {"name": "r²SCAN", "program": "dft", "known_error": "In our tests on 21 metals, its reflectance near 633 nm missed the measured one by 4 percentage points in the median, but by 19 to 28 in copper, TiN and AuAl₂, and in an earlier test by 38 in VN."}, "notes": ["The spectrum is that of independent particles, without local fields or spin–orbit coupling. The free electrons' damping isn't calculated, but taken as 0.1 eV. The transitions between bands are smeared by 0.1 eV, and their lifetimes, which would smooth peaks and dips, are left out.", "A reflectance is a flat surface's at normal incidence, and the colour is that of its mirror reflection in daylight. They and ε are means over polarisations. The film is free-standing and has that mean ε, and the sunlight is AM1.5G. The sphere is far smaller than the wavelength, and a value for a range is a mean over photon energy."], "caution": "Some of these results are doubtful; see the notes after them.", "structure": {"cell": {"a": 6.998, "c": 9.658}, "sites": [["Ca", "2a", 0, 0, 0], ["Ir", "8i", 0.17, 0.17, 0.417], ["In", "4c", 0, 0.5, 0], ["Sn", "8i", 0.1766, 0.1766, 0.7029]], "relaxed_in": "r²SCAN", "starting_structure": "a calculated one, made by putting other elements into a structure from the Materials Project or the Crystallography Open Database and relaxing it with the learned potential PET-OMat"}, "values": {"unscreened_plasma_energy_of_free_electrons_eV": null, "polarisation_of_plasmon_and_onset": "none, as they are those of the mean ε", "lowest_plasmon_eV": null, "interband_onset_eV": null, "reflectance_percent": {"450 nm": 52, "550 nm": 48, "633 nm": 45, "650 nm": 45}, "permittivity_at_633_nm": {"ε1": 18, "ε2": 13}, "interband_ε2": {"0.5 eV": 5.4, "0.75 eV": 6.0, "1 eV": 9.7, "1.25 eV": 11, "1.5 eV": 12, "2 eV": 13, "3 eV": 24, "5 eV": 11}, "colour_CIELAB": {"L*": 74, "a*": -1, "b*": -4, "C*": 4}, "sunlight_absorbed_by_an_opaque_piece_percent": 54, "daylight_through_a_10_nm_film_percent": 23, "width_of_hyperbolic_range_eV": 0.0, "absorption_of_a_small_sphere_in_water_um2_per_um3": {"400 to 700 nm": 7.1, "700 to 1350 nm": 2.4}, "mean_interband_ε2_from_800_to_2500_nm": 9.0}, "ground_state": {"method": "r²SCAN", "program": "dft", "energy_above_hull_meV_per_atom": 0, "magnetic_order": "none"}, "notes_on_the_results": {"notes": ["In this method it is a semimetal, whose few free carriers depend on how the Fermi level is smeared. Their plasma energy comes out about 0.5 eV (0.5 across c and 0.6 along c), which is too rough to count as a value, and the plasmon gets none either.", "Up to 8 eV, the mean ε₂ of the transitions between bands has a local peak of 24 at 2.9 eV. It is already over 1 at 0.3 eV, the lowest energy that is looked at, so no onset is given.", "At 633 nm, depending on the polarisation, it reflects 43% across c and 47% along c, a contrast of 4 points.", "The absorption of a small sphere of it in water has no strong, clear peak between 0.5 and 5 eV, but rises to 47 μm² per μm³ by 5 eV. The sphere's plasmon needs ε₁ near −3.5 and a small ε₂.", "From 3.07 eV to 4.50 eV, ε₁ is negative for one polarisation and positive for another, and that is the widest of several such stretches. But to count as hyperbolic it has to be larger in size than ε₂ in both, and no such range is 0.05 eV wide. Within that stretch it comes nearest at 3.36 eV, where ε is 3.6 + 18i across c and −3.4 + 18i along c.", "The remaining notes are on the crystal's structure and ground state.", "The ground state's bands, in r²SCAN, touch or overlap only slightly, and that functional can close a real gap.", "Spin–orbit coupling takes the ground state's density of states at the Fermi level from 0.06 to 0.11 per eV per atom."]}, "run_times": {"this_property": ["r²SCAN single point with independent-particle optics (11 atoms, 7×7×7 k-mesh, 175 bands, k·p interpolation between the k-points): 3.1 min on 4 vCPUs (AMD EPYC)."]}}